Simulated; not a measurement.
{"formula": "La2Co3CuAs4", "space_group": "P-4m2", "property": "altermagnetism and spin splitting", "method": {"name": "r²SCAN", "program": "dft", "known_error": "Its classing of a given order agreed with a second analysis for all 137 antiferromagnets in our tests, so it is as sure as the calculated order and structure."}, "notes": ["The remaining notes are on the crystal's structure and ground state.", "r²SCAN puts the magnetic metals Cr, Fe and Co too low in energy beside many of their compounds, so one that has been made can seem unstable, most of all where that element is among its competing phases.", "r²SCAN can give a metal moments that are too large, or that the real one lacks, and can choose the wrong order."], "caution": "The crystal's structure or ground state is in some doubt; see the notes after the results.", "values": {"is_altermagnet": false, "largest_spin_moment_within_a_sphere_μB": 1.67}, "structure": {"cell": {"a": 4.233, "c": 9.592}, "sites": [["La", "2g", 0, 0.5, 0.2565], ["Co", "1a", 0, 0, 0], ["Co", "2g", 0, 0.5, 0.6075], ["Cu", "1b", 0.5, 0.5, 0], ["As", "1c", 0.5, 0.5, 0.5], ["As", "1d", 0, 0, 0.5], ["As", "2g", 0, 0.5, 0.8573]], "relaxed_in": "r²SCAN", "starting_structure": "a calculated one from the Alexandria database"}, "ground_state": {"method": "r²SCAN", "program": "dft", "energy_above_hull_meV_per_atom": 59, "magnetic_order": "antiferromagnetic", "kind_of_order_is_decided_in_this_method": false}, "notes_on_the_results": {"notes": ["In the calculated order, spins are parallel out to 9.47 Å, and opposed in all of the Co1–Co1 pairs at 9.59 Å and in all at 10.49 Å. An element's sites are numbered as they come in the structure. The real crystal's pattern can be another.", "It isn't an altermagnet, since a translation takes one spin's atoms to the other's, which makes the two spins' bands the same at every k-point. None of the orders that were searched is one.", "The remaining notes are on the crystal's structure and ground state.", "The magnetic order is undecided, since the lowest states are too close to rank with confidence."]}}